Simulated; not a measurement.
{"material": "amorphous SiO₂/largely crystalline HfO₂ with an oxide layer of 50% Dy and 50% La", "family": "dipole layers between amorphous silica and largely crystalline hafnia", "design": {"dopant": "La", "codopant": "Dy", "share": 50}, "added_cations_1e14_per_cm2": {"Dy": 3.63, "La": 3.63}, "method": "Learned potentials made this structure. NEP89 quenched the two films, and PET-MAD relaxed them, and then, with every mass set to 25 u, melted the middle of the stack at 5000 K, held it at 3200 K for 4.5 ps, cooled it to 1400 K in 9 ps and then to 100 K, and relaxed it. r²SCAN in our DFT code at 500 eV (PAW, Γ point, dipole correction) then relaxed it for up to 12 steps, towards 0.12 eV/Å. Atoms tagged 0 stayed where the potentials put them, and those tagged 2 moved as one body. The undoped stacks' and crystalline oxides' values were calculated beforehand in our DFT code, with the same PAW files. A threshold shift is the vacuum step of a blank, which is the same stack with a layer of HfO₂, less this stack's. The learned potential is poor for open 4f shells, so it melted Y in place of Dy, and only the DFT relaxation tells the two apart. There Dy is trivalent, with its 4f electrons held in the core, so their levels are left out of the gap.", "check_against_measurements": "This method missed its check: for six elements, differences between mean shifts were 0.32 V off, where 0.25 was allowed and predicting no change gives 0.44. That supports a large change's direction, and not its size. The other quantities are unchecked. Measured with Dy alone, in other stacks: about −0.25 V from a 1 nm cap, of which an unknown share reached the interface (Van Elshocht et al., Journal of Vacuum Science and Technology B 27, 209, 2009).", "limits": "There is no silicon channel, gate metal or fixed charge, and the layer was put at the interface by hand. The potentials have no explicit long-range electrostatics. PET-MAD's energies favour large dipoles more than r²SCAN's do, so it probably exaggerates differences between layers. The slab's free faces can set its gap. The melt's height is fixed by an assumed volume for each oxide, which the added thickness mostly repeats.", "note": "This is one small glass. Its step scatters from glass to glass by 0.6 to 1.2 V, depending on the layer, so only the mean of many is a prediction. A state's shares are as our DFT code divides it among the atoms, and another division would give other shares.", "caution": "Some of these results are doubtful; see the notes after them.", "zero_of_the_shifts": "The blank only adds HfO₂ to HfO₂, which should shift nothing, yet its vacuum step lies 0.26 ± 0.05 V from that of the stack with no layer, for an unknown cause. So the zero of these shifts is unsure by about that much, and those from the blank were mostly more negative than the measured ones.", "threshold_shift_of_all_cells_V": {"mean": -0.479, "standard_error": 0.073, "cells": 128, "mean_from_the_stack_with_no_layer": -0.215}, "r2SCAN": {"vacuum_step_hafnia_less_silica_eV": -1.486, "slab_gap_eV": 3.942, "highest_filled_state_shares": {"O": 0.95, "Si": 0.02, "Hf": 0.01, "Dy": 0.0, "La": 0.01}, "lowest_empty_state_shares": {"O": 0.39, "Si": 0.0, "Hf": 0.6, "Dy": 0.0, "La": 0.0}, "threshold_shift_V": 0.712, "largest_force_left_eV_per_angstrom": 0.09, "dopants": {"Dy": {"effective_coordination_number": 5.31, "oxygen_bond_angstrom": 2.257, "share_of_its_oxygens_on_Si": 0.35, "share_of_its_oxygens_on_Hf": 0.65}, "La": {"effective_coordination_number": 5.6, "oxygen_bond_angstrom": 2.469, "share_of_its_oxygens_on_Si": 0.52, "share_of_its_oxygens_on_Hf": 0.62}}, "Si_O_Si_bridges": 40, "oxygens_on_one_Si": 16, "O_O_bonds": 0}, "structure_from_the_learned_potentials": {"cell_angstrom": [10.5, 10.5, 30.0], "elements": "O O O O O O Si O O O O Si O Si O O O O O O Si Si O O O Si O O Si Si O O Si O O O Si Si O O O Si O Si O Si O O O O O Si Si Si O O Si Si O Si O Si O Si O O O Si O O O Si O O O Hf O O O Hf Hf Hf O O O Hf Hf O O O O O O O O O O O Hf O O Hf O Hf O Hf O O Hf Hf O O Hf O O Hf Hf Hf O O O O O Hf Hf Hf O O O O O O Hf O O O Hf Hf O O Hf Hf O O O O O O O O O Dy O La O La La Dy O Dy O La O Dy", "tags": "10001101011011010100010001101011110100110100101110011000110110110010001012112222121121221212222111111221211221212112211222212111121221121112221211111111111111111111", "positions_angstrom": [[1.367, 4.582, 12.227], [0.661, 9.747, 8.473], [6.392, 0.08, 6.208], [7.056, 6.276, 8.098], [3.958, 1.423, 16.353], [6.475, 4.598, 9.996], [3.548, 4.322, 8.719], [4.299, 9.464, 17.424], [1.014, 5.761, 5.85], [2.043, 8.886, 10.689], [6.766, 7.899, 13.394], [2.032, 4.522, 6.149], [5.509, 6.148, 12.0], [7.53, 9.044, 9.964], [0.21, 8.219, 6.355], [8.466, 2.18, 9.78], [8.786, 9.761, 7.197], [3.886, 5.329, 9.944], [6.623, 9.384, 8.622], [3.448, 2.837, 9.367], [7.683, 5.137, 9.028], [5.708, 7.792, 12.183], [4.848, 4.446, 7.75], [6.923, 8.059, 6.272], [3.56, 4.6, 5.497], [9.84, 6.833, 9.714], [4.743, 3.734, 11.778], [0.083, 6.417, 8.261], [1.592, 10.175, 9.784], [8.781, 2.547, 8.222], [8.926, 8.211, 9.646], [2.774, 9.574, 15.503], [2.59, 8.658, 12.216], [2.096, 7.187, 12.782], [0.452, 0.403, 6.094], [8.853, 3.157, 14.595], [10.4, 6.648, 6.651], [6.131, 1.59, 6.775], [0.621, 1.705, 14.021], [10.327, 8.636, 14.878], [1.228, 3.154, 5.7], [9.451, 1.839, 13.875], [7.602, 1.926, 7.334], [0.953, 1.858, 6.661], [0.334, 6.752, 10.968], [5.069, 4.354, 6.143], [8.741, 5.702, 10.094], [6.462, 8.208, 10.818], [6.59, 1.903, 11.864], [2.431, 1.623, 7.27], [10.278, 2.245, 7.715], [4.156, 10.328, 15.991], [8.005, 1.457, 11.17], [3.51, 1.493, 8.462], [5.62, 2.829, 5.823], [5.017, 1.381, 7.928], [10.33, 7.023, 15.098], [5.357, 2.566, 12.768], [8.871, 6.285, 6.165], [5.179, 4.998, 10.899], [0.995, 0.904, 10.608], [7.275, 6.494, 6.506], [4.052, 1.688, 13.029], [0.918, 6.104, 12.366], [2.263, 4.556, 7.761], [8.531, 4.134, 8.09], [7.932, 10.373, 10.808], [10.399, 9.663, 7.027], [6.222, 5.468, 5.751], [3.064, 0.186, 9.272], [4.246, 8.514, 12.312], [7.186, 9.444, 7.087], [2.371, 1.459, 18.774], [4.029, 10.189, 24.491], [1.943, 9.385, 19.285], [9.045, 7.844, 20.232], [9.266, 2.542, 22.489], [7.526, 7.749, 24.445], [7.532, 10.191, 24.494], [5.777, 3.79, 24.073], [5.653, 2.354, 20.319], [7.528, 1.131, 22.968], [0.375, 3.728, 16.866], [7.555, 1.749, 20.793], [4.027, 2.496, 24.44], [0.54, 0.278, 18.73], [4.032, 6.376, 22.968], [9.279, 0.012, 22.68], [2.781, 6.672, 18.554], [4.026, 4.939, 24.499], [9.576, 9.472, 19.151], [2.272, 2.536, 22.488], [0.532, 4.936, 24.503], [9.274, 7.79, 22.488], [5.781, 0.013, 22.676], [4.071, 3.764, 20.604], [7.518, 6.592, 20.916], [7.237, 1.406, 16.968], [2.225, 2.807, 20.409], [5.718, 6.527, 18.622], [0.794, 0.616, 16.754], [5.781, 9.041, 24.066], [5.774, 2.539, 22.485], [4.203, 4.965, 18.938], [7.527, 4.941, 24.503], [9.391, 2.696, 20.322], [1.046, 6.608, 16.082], [0.522, 2.494, 24.444], [9.276, 3.791, 24.078], [5.838, 7.62, 20.372], [5.78, 5.26, 22.684], [3.943, 1.248, 20.839], [7.529, 6.379, 22.973], [0.541, 1.303, 20.683], [4.215, 8.922, 20.345], [2.282, 9.038, 24.066], [0.532, 6.373, 22.971], [7.626, 10.479, 18.419], [7.299, 4.65, 16.462], [2.288, 7.785, 22.481], [7.521, 2.498, 24.446], [4.036, 7.747, 24.439], [9.28, 5.264, 22.691], [2.454, 7.697, 20.278], [4.028, 1.127, 22.966], [0.929, 10.265, 14.826], [0.512, 7.014, 20.598], [7.216, 9.009, 19.95], [9.019, 0.416, 14.542], [0.537, 7.744, 24.438], [2.371, 4.032, 18.761], [2.28, 5.258, 22.681], [9.28, 9.042, 24.071], [8.868, 6.812, 18.566], [5.842, 6.92, 15.816], [0.53, 10.185, 24.497], [7.264, 6.668, 17.185], [3.838, 10.446, 19.139], [4.064, 6.426, 20.806], [2.277, 0.01, 22.677], [0.528, 1.126, 22.97], [2.278, 3.79, 24.074], [0.539, 3.897, 20.563], [5.781, 7.788, 22.481], [9.14, 1.848, 12.266], [1.92, 9.864, 13.073], [5.441, 10.102, 15.085], [7.497, 8.924, 17.141], [5.944, 3.326, 14.114], [9.29, 1.413, 18.646], [5.743, 0.69, 19.085], [8.868, 2.965, 16.937], [3.975, 4.512, 16.84], [7.464, 5.263, 14.154], [8.772, 6.727, 15.613], [3.548, 7.174, 16.338], [2.027, 2.308, 12.072], [7.404, 9.346, 14.971], [10.288, 6.259, 13.607], [2.249, 2.8, 16.915], [8.925, 3.994, 18.938], [0.357, 5.408, 18.448], [5.68, 3.508, 18.679], [5.658, 2.975, 16.406]]}, "structure_after_r2SCAN": {"cell_angstrom": [10.5, 10.5, 30.0], "elements": "O O O O O O Si O O O O Si O Si O O O O O O Si Si O O O Si O O Si Si O O Si O O O Si Si O O O Si O Si O Si O O O O O Si Si Si O O Si Si O Si O Si O Si O O O Si O O O Si O O O Hf O O O Hf Hf Hf O O O Hf Hf O O O O O O O O O O O Hf O O Hf O Hf O Hf O O Hf Hf O O Hf O O Hf Hf Hf O O O O O Hf Hf Hf O O O O O O Hf O O O Hf Hf O O Hf Hf O O O O O O O O O Dy O La O La La Dy O Dy O La O Dy", "tags": "10001101011011010100010001101011110100110100101110011000110110110010001012112222121121221212222111111221211221212112211222212111121221121112221211111111111111111111", "positions_angstrom": [[1.457, 4.435, 11.96], [0.661, 9.747, 8.473], [6.392, 0.08, 6.208], [7.056, 6.276, 8.098], [3.921, 0.927, 16.166], [6.488, 4.545, 9.971], [3.548, 4.322, 8.719], [4.319, 8.938, 17.098], [1.014, 5.761, 5.85], [2.159, 8.711, 10.516], [6.878, 7.874, 13.28], [2.032, 4.522, 6.149], [5.572, 6.032, 12.016], [7.54, 8.955, 9.923], [0.21, 8.219, 6.355], [8.515, 2.106, 9.743], [8.786, 9.761, 7.197], [3.905, 5.311, 9.956], [6.623, 9.384, 8.622], [3.448, 2.837, 9.367], [7.683, 5.137, 9.028], [5.79, 7.689, 12.125], [4.848, 4.446, 7.75], [6.923, 8.059, 6.272], [3.56, 4.6, 5.497], [9.844, 6.802, 9.689], [4.792, 3.624, 11.729], [0.083, 6.417, 8.261], [1.626, 10.064, 9.759], [8.781, 2.547, 8.222], [8.943, 8.169, 9.576], [2.75, 9.118, 15.225], [2.666, 8.453, 12.054], [2.214, 6.97, 12.629], [0.452, 0.403, 6.094], [8.911, 2.893, 14.433], [10.4, 6.648, 6.651], [6.131, 1.59, 6.775], [0.788, 1.54, 13.919], [10.282, 8.291, 14.77], [1.228, 3.154, 5.7], [9.633, 1.65, 13.721], [7.602, 1.926, 7.334], [0.953, 1.858, 6.661], [0.377, 6.71, 10.895], [5.069, 4.354, 6.143], [8.74, 5.686, 10.101], [6.496, 8.035, 10.714], [6.678, 1.807, 11.728], [2.431, 1.623, 7.27], [10.278, 2.245, 7.715], [4.13, 9.861, 15.705], [8.096, 1.33, 11.093], [3.51, 1.493, 8.462], [5.62, 2.829, 5.823], [5.017, 1.381, 7.928], [10.329, 6.67, 14.918], [5.392, 2.35, 12.592], [8.871, 6.285, 6.165], [5.198, 4.924, 10.886], [0.965, 0.711, 10.634], [7.275, 6.494, 6.506], [4.116, 1.425, 12.762], [0.998, 5.938, 12.197], [2.263, 4.556, 7.761], [8.531, 4.134, 8.09], [7.971, 10.248, 10.794], [10.399, 9.663, 7.027], [6.222, 5.468, 5.751], [3.064, 0.186, 9.272], [4.311, 8.378, 12.196], [7.186, 9.444, 7.087], [2.345, 0.97, 18.477], [3.997, 9.65, 24.149], [1.917, 8.885, 18.934], [9.006, 7.348, 19.919], [9.233, 2.004, 22.148], [7.493, 7.21, 24.104], [7.499, 9.653, 24.152], [5.744, 3.251, 23.732], [5.626, 1.84, 19.988], [7.496, 0.593, 22.627], [0.29, 3.229, 16.66], [7.526, 1.173, 20.446], [3.994, 1.957, 24.099], [0.518, -0.208, 18.447], [3.999, 5.838, 22.626], [9.246, -0.526, 22.338], [2.755, 6.173, 18.24], [3.993, 4.401, 24.157], [9.541, 8.989, 18.855], [2.239, 1.997, 22.147], [0.499, 4.397, 24.162], [9.241, 7.251, 22.146], [5.748, -0.526, 22.335], [4.052, 3.255, 20.285], [7.472, 6.08, 20.583], [7.269, 0.79, 16.562], [2.211, 2.306, 20.08], [5.666, 6.059, 18.285], [0.842, 0.21, 16.499], [5.748, 8.502, 23.724], [5.742, 2.001, 22.144], [4.173, 4.463, 18.612], [7.494, 4.402, 24.161], [9.356, 2.189, 20.006], [1.058, 6.208, 15.863], [0.489, 1.955, 24.102], [9.243, 3.252, 23.736], [5.799, 7.118, 20.043], [5.748, 4.722, 22.342], [3.924, 0.725, 20.502], [7.496, 5.841, 22.632], [0.518, 0.774, 20.368], [4.186, 8.426, 19.988], [2.25, 8.499, 23.725], [0.5, 5.835, 22.629], [7.619, 9.996, 18.163], [7.263, 4.202, 16.27], [2.255, 7.246, 22.14], [7.488, 1.959, 24.105], [4.003, 7.208, 24.097], [9.247, 4.725, 22.35], [2.434, 7.206, 19.933], [3.996, 0.588, 22.624], [0.891, 9.925, 14.588], [0.484, 6.525, 20.26], [7.18, 8.509, 19.653], [9.246, 0.179, 14.325], [0.504, 7.206, 24.096], [2.356, 3.536, 18.443], [2.247, 4.719, 22.339], [9.247, 8.504, 23.73], [8.844, 6.325, 18.273], [5.864, 6.333, 15.442], [0.497, 9.646, 24.155], [7.237, 6.229, 16.907], [3.807, 9.95, 18.779], [4.035, 5.913, 20.473], [2.244, -0.529, 22.336], [0.495, 0.587, 22.629], [2.245, 3.251, 23.732], [0.515, 3.37, 20.238], [5.748, 7.25, 22.14], [9.271, 1.697, 12.138], [1.905, 9.619, 12.875], [5.409, 9.773, 14.781], [7.474, 8.461, 16.868], [5.955, 2.992, 13.988], [9.266, 0.937, 18.326], [5.711, 0.212, 18.728], [8.775, 2.534, 16.69], [3.949, 4.012, 16.525], [7.413, 4.942, 13.969], [8.825, 6.231, 15.438], [3.52, 6.688, 15.998], [2.102, 2.182, 11.894], [7.471, 9.31, 14.838], [10.365, 5.996, 13.409], [2.168, 2.299, 16.595], [8.821, 3.512, 18.705], [0.328, 4.93, 18.155], [5.668, 3.012, 18.369], [5.6, 2.502, 16.146]]}, "notes_on_the_results": {"known_limit": "Where our DFT code holds a lanthanide's 4f shell in the core, it uses pslibrary's PAW files with an added f projector. That projector was set by agreement with VASP, so a repeat in VASP isn't wholly independent. "}, "run_times": ["melt and quench of 2 cells with the learned potential PET-MAD, 64 runs (164 atoms): 2,774 to 5,912 s each on 4 vCPUs (AMD EPYC, Intel Xeon).", "r²SCAN relaxation in our DFT code, 128 runs (164 atoms): 111 to 2,070 s each on 16 vCPUs (AMD EPYC, Intel Xeon).", "HSE06 single point in our DFT code, 4 runs (164 atoms): 469 to 1,177 s each on 16 vCPUs (AMD EPYC, Intel Xeon)."]}